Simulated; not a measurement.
{"material": "amorphous Ti₀.₈B₀.₂O₁.₉ on GaN", "family": "amorphous insulators on GaN and silicon carbide", "design": {"channel": "GaN", "host": "Ti", "guest": "B", "share": 0.2, "nitrogen": 0}, "what": "one periodic stack of amorphous Ti₀.₈B₀.₂O₁.₉ and GaN(0001), with two interfaces", "formula": "Ga120Ti32B8H18N120O85", "method": "Quenched from the melt with the learned potential PET-MAD, and partly relaxed in r²SCAN with the channel's inner planes held. The barriers use this stack's line-up, HSE06 edges for the channel, and dielectric-dependent PBE0 edges for the vibrating glass. The channel is two mirrored halves, whose backs are capped with hydrogen and face each other across a gap.", "check_against_measurements": {"summary": "Barriers for holes were compared with 18 photoemission values from three groups, mostly of simple oxides on GaN. A change of insulator within one group's values was 0.63 eV off, against 1.03 eV for predicting no change, but among the metal oxides alone it was hardly better than predicting no change. Barriers for electrons failed the same check (1.6 eV off, no better than no change), and oxynitrides, the interface's own dipole and the other properties are unchecked.", "properties": {"barrier for holes": {"bar": "missed, with an error in a change of 0.63 eV, where 0.5 was allowed and predicting no change gives 1.03", "least_change_taken_as_resolved": "0.65 eV"}}, "failed": {"barrier for electrons": "an error in a change of 1.63 eV, against a bar of 0.50 and 1.60 for predicting no change"}}, "known_limit": "Against 12 measured cases on GaN and SiC, ten of this method's conduction edges were within about 0.8 eV, as often high as low. MgO's was about 3 eV too low, and that of an oxide of Al and Ti 1.5 eV too high. So a change in the barrier for electrons between insulators was no better than predicting none.", "caveats": ["By our own rule, a cell is partly crystallised if its cations' strongest Bragg peak is over half a perfect crystal's. Glassy ones have 0.15 to 0.4 of it, and some lie between.", "The hybrid's gaps of these glasses can miss those of real films by about 2 eV either way. Silica's is 9.9 eV against a measured 8.9 (Afanas'ev and Stesmans, 2000), and MgO's barriers on GaN are 2.3 eV for holes and 0.1 for electrons, against a measured 1.2 and 2.8 (Supardan and colleagues, 2019)."], "against_photoemission": "This very pair wasn't compared. In the check's TiO₂ on GaN, the insulator's conduction edge over the channel's valence edge is 0.53 eV above one group's measured value, and the barrier for holes is 0.34 eV above one group's measured value. This design may miss by another amount.", "quench_ps": 13.8, "partly_crystallised": false, "strongest_bragg_peak_of_the_cations": 0.254, "barriers_ev": {"electrons": 0.902, "holes": 1.17}, "r2scan_gap_at_one_k_point_ev": 2.366, "largest_force_left_ev_angstrom": 0.571, "structure_from_learned_potential": {"lattice_angstrom": [[9.567, 5.524, 0.0], [-9.567, 5.524, 0.0], [0.0, 0.0, 46.297]], "sites_fractional": [["Ga", 1.0, 0.4987, 0.6043], ["Ga", 0.163, 0.8294, 0.6067], ["Ga", 0.9984, 0.9986, 0.6056], ["Ga", 0.1624, 0.3305, 0.6053], ["Ga", 0.3329, 0.6676, 0.6055], ["Ga", 0.3286, 0.1668, 0.607], ["Ga", 0.4994, 0.4981, 0.6067], ["Ga", 0.6633, 0.8328, 0.6045], ["Ga", 0.4983, 0.9975, 0.6054], ["Ga", 0.66, 0.3277, 0.6061], ["Ga", 0.8338, 0.6675, 0.6074], ["Ga", 0.8297, 0.1671, 0.6049], ["N", 0.166, 0.6669, 0.5912], ["N", 0.3298, 0.9992, 0.5938], ["N", 0.164, 0.1651, 0.5916], ["N", 0.332, 0.4985, 0.5933], ["N", 0.4969, 0.8324, 0.5907], ["N", 0.4958, 0.3307, 0.5918], ["N", 0.6664, 0.6651, 0.5929], ["N", 0.8326, 0.0004, 0.5925], ["N", 0.6627, 0.1646, 0.5912], ["N", 0.8291, 0.4973, 0.5937], ["N", 0.9988, 0.8323, 0.5921], ["N", 0.9975, 0.3312, 0.5908], ["Ga", 0.167, 0.6672, 0.5497], ["Ga", 0.3327, 0.0, 0.5507], ["Ga", 0.1667, 0.1664, 0.5499], ["Ga", 0.3334, 0.4999, 0.5504], ["Ga", 0.4994, 0.8334, 0.5494], ["Ga", 0.4992, 0.3327, 0.5501], ["Ga", 0.6668, 0.666, 0.5504], ["Ga", 0.8337, 0.0004, 0.55], ["Ga", 0.6661, 0.1665, 0.5496], ["Ga", 0.8324, 0.4996, 0.5505], ["Ga", 0.0, 0.833, 0.5501], ["Ga", 0.9998, 0.3329, 0.5494], ["N", 0.0, 0.5, 0.5361], ["N", 0.1667, 0.8333, 0.5361], ["N", 0.0, 0.0, 0.5361], ["N", 0.1667, 0.3333, 0.5361], ["N", 0.3333, 0.6667, 0.5361], ["N", 0.3333, 0.1667, 0.5361], ["N", 0.5, 0.5, 0.5361], ["N", 0.6667, 0.8333, 0.5361], ["N", 0.5, 0.0, 0.5361], ["N", 0.6667, 0.3333, 0.5361], ["N", 0.8333, 0.6667, 0.5361], ["N", 0.8333, 0.1667, 0.5361], ["Ga", 0.0, 0.5, 0.4938], ["Ga", 0.1667, 0.8333, 0.4938], ["Ga", 0.0, 0.0, 0.4938], ["Ga", 0.1667, 0.3333, 0.4938], ["Ga", 0.3333, 0.6667, 0.4938], ["Ga", 0.3333, 0.1667, 0.4938], ["Ga", 0.5, 0.5, 0.4938], ["Ga", 0.6667, 0.8333, 0.4938], ["Ga", 0.5, 0.0, 0.4938], ["Ga", 0.6667, 0.3333, 0.4938], ["Ga", 0.8333, 0.6667, 0.4938], ["Ga", 0.8333, 0.1667, 0.4938], ["N", 0.1667, 0.6667, 0.48], ["N", 0.3333, 1.0, 0.48], ["N", 0.1667, 0.1667, 0.48], ["N", 0.3333, 0.5, 0.48], ["N", 0.5, 0.8333, 0.48], ["N", 0.5, 0.3333, 0.48], ["N", 0.6667, 0.6667, 0.48], ["N", 0.8333, 1.0, 0.48], ["N", 0.6667, 0.1667, 0.48], ["N", 0.8333, 0.5, 0.48], ["N", 0.0, 0.8333, 0.48], ["N", 1.0, 0.3333, 0.48], ["Ga", 0.1667, 0.6667, 0.4377], ["Ga", 0.3333, 1.0, 0.4377], ["Ga", 0.1667, 0.1667, 0.4377], ["Ga", 0.3333, 0.5, 0.4377], ["Ga", 0.5, 0.8333, 0.4377], ["Ga", 0.5, 0.3333, 0.4377], ["Ga", 0.6667, 0.6667, 0.4377], ["Ga", 0.8333, 1.0, 0.4377], ["Ga", 0.6667, 0.1667, 0.4377], ["Ga", 0.8333, 0.5, 0.4377], ["Ga", 0.0, 0.8333, 0.4377], ["Ga", 1.0, 0.3333, 0.4377], ["N", 0.0, 0.5, 0.4239], ["N", 0.1667, 0.8333, 0.4239], ["N", 0.0, 0.0, 0.4239], ["N", 0.1667, 0.3333, 0.4239], ["N", 0.3333, 0.6667, 0.4239], ["N", 0.3333, 0.1667, 0.4239], ["N", 0.5, 0.5, 0.4239], ["N", 0.6667, 0.8333, 0.4239], ["N", 0.5, 0.0, 0.4239], ["N", 0.6667, 0.3333, 0.4239], ["N", 0.8333, 0.6667, 0.4239], ["N", 0.8333, 0.1667, 0.4239], ["Ga", 0.0, 0.5, 0.3816], ["Ga", 0.1667, 0.8333, 0.3816], ["Ga", 0.0, 0.0, 0.3816], ["Ga", 0.1667, 0.3333, 0.3816], ["Ga", 0.3333, 0.6667, 0.3816], ["Ga", 0.3333, 0.1667, 0.3816], ["Ga", 0.5, 0.5, 0.3816], ["Ga", 0.6667, 0.8333, 0.3816], ["Ga", 0.5, 0.0, 0.3816], ["Ga", 0.6667, 0.3333, 0.3816], ["Ga", 0.8333, 0.6667, 0.3816], ["Ga", 0.8333, 0.1667, 0.3816], ["N", 0.1667, 0.6667, 0.3678], ["N", 0.3333, 1.0, 0.3678], ["N", 0.1667, 0.1667, 0.3678], ["N", 0.3333, 0.5, 0.3678], ["N", 0.5, 0.8333, 0.3678], ["N", 0.5, 0.3333, 0.3678], ["N", 0.6667, 0.6667, 0.3678], ["N", 0.8333, 1.0, 0.3678], ["N", 0.6667, 0.1667, 0.3678], ["N", 0.8333, 0.5, 0.3678], ["N", 0.0, 0.8333, 0.3678], ["N", 1.0, 0.3333, 0.3678], ["H", 0.3333, 1.0, 0.3458], ["H", 0.1667, 0.1667, 0.3458], ["H", 0.3333, 0.5, 0.3458], ["H", 0.5, 0.8333, 0.3458], ["H", 0.6667, 0.6667, 0.3458], ["H", 0.6667, 0.1667, 0.3458], ["H", 0.8333, 0.5, 0.3458], ["H", 0.0, 0.8333, 0.3458], ["H", 1.0, 0.3333, 0.3458], ["Ga", 0.999, 0.5081, 0.9998], ["Ga", 0.1644, 0.8412, 0.0022], ["Ga", 0.9952, 0.9996, 0.999], ["Ga", 0.1738, 0.3346, 0.9985], ["Ga", 0.3265, 0.6629, 0.9994], ["Ga", 0.3327, 0.1652, 0.0004], ["Ga", 0.5018, 0.5026, 0.0012], ["Ga", 0.6588, 0.8319, 0.9978], ["Ga", 0.5035, 0.0046, 0.002], ["Ga", 0.6666, 0.3352, 0.0014], ["Ga", 0.8343, 0.6709, 0.9991], ["Ga", 0.8369, 0.1713, 0.9994], ["N", 0.1672, 0.6734, 0.0144], ["N", 0.3365, 0.0036, 0.0146], ["N", 0.1644, 0.1645, 0.0132], ["N", 0.3348, 0.5014, 0.0141], ["N", 0.4938, 0.8311, 0.0134], ["N", 0.4984, 0.334, 0.014], ["N", 0.6667, 0.6706, 0.0131], ["N", 0.8267, 0.9996, 0.0124], ["N", 0.6721, 0.1711, 0.016], ["N", 0.831, 0.5039, 0.0139], ["N", 0.9953, 0.8357, 0.0153], ["N", 0.0061, 0.3398, 0.0115], ["Ga", 0.1674, 0.6677, 0.0562], ["Ga", 0.3341, 0.0006, 0.0566], ["Ga", 0.1661, 0.166, 0.0556], ["Ga", 0.3334, 0.5002, 0.0561], ["Ga", 0.4992, 0.8325, 0.0557], ["Ga", 0.4999, 0.3333, 0.0562], ["Ga", 0.6674, 0.6679, 0.0556], ["Ga", 0.832, 0.9997, 0.0552], ["Ga", 0.668, 0.1674, 0.0569], ["Ga", 0.8333, 0.501, 0.056], ["Ga", 0.9988, 0.8335, 0.0565], ["Ga", 0.001, 0.3343, 0.0551], ["N", 0.0, 0.5, 0.0699], ["N", 0.1667, 0.8333, 0.0699], ["N", 0.0, 0.0, 0.0699], ["N", 0.1667, 0.3333, 0.0699], ["N", 0.3333, 0.6667, 0.0699], ["N", 0.3333, 0.1667, 0.0699], ["N", 0.5, 0.5, 0.0699], ["N", 0.6667, 0.8333, 0.0699], ["N", 0.5, 0.0, 0.0699], ["N", 0.6667, 0.3333, 0.0699], ["N", 0.8333, 0.6667, 0.0699], ["N", 0.8333, 0.1667, 0.0699], ["Ga", 0.0, 0.5, 0.1122], ["Ga", 0.1667, 0.8333, 0.1122], ["Ga", 0.0, 0.0, 0.1122], ["Ga", 0.1667, 0.3333, 0.1122], ["Ga", 0.3333, 0.6667, 0.1122], ["Ga", 0.3333, 0.1667, 0.1122], ["Ga", 0.5, 0.5, 0.1122], ["Ga", 0.6667, 0.8333, 0.1122], ["Ga", 0.5, 0.0, 0.1122], ["Ga", 0.6667, 0.3333, 0.1122], ["Ga", 0.8333, 0.6667, 0.1122], ["Ga", 0.8333, 0.1667, 0.1122], ["N", 0.1667, 0.6667, 0.126], ["N", 0.3333, 1.0, 0.126], ["N", 0.1667, 0.1667, 0.126], ["N", 0.3333, 0.5, 0.126], ["N", 0.5, 0.8333, 0.126], ["N", 0.5, 0.3333, 0.126], ["N", 0.6667, 0.6667, 0.126], ["N", 0.8333, 1.0, 0.126], ["N", 0.6667, 0.1667, 0.126], ["N", 0.8333, 0.5, 0.126], ["N", 0.0, 0.8333, 0.126], ["N", 1.0, 0.3333, 0.126], ["Ga", 0.1667, 0.6667, 0.1683], ["Ga", 0.3333, 1.0, 0.1683], ["Ga", 0.1667, 0.1667, 0.1683], ["Ga", 0.3333, 0.5, 0.1683], ["Ga", 0.5, 0.8333, 0.1683], ["Ga", 0.5, 0.3333, 0.1683], ["Ga", 0.6667, 0.6667, 0.1683], ["Ga", 0.8333, 1.0, 0.1683], ["Ga", 0.6667, 0.1667, 0.1683], ["Ga", 0.8333, 0.5, 0.1683], ["Ga", 0.0, 0.8333, 0.1683], ["Ga", 1.0, 0.3333, 0.1683], ["N", 0.0, 0.5, 0.1821], ["N", 0.1667, 0.8333, 0.1821], ["N", 0.0, 0.0, 0.1821], ["N", 0.1667, 0.3333, 0.1821], ["N", 0.3333, 0.6667, 0.1821], ["N", 0.3333, 0.1667, 0.1821], ["N", 0.5, 0.5, 0.1821], ["N", 0.6667, 0.8333, 0.1821], ["N", 0.5, 0.0, 0.1821], ["N", 0.6667, 0.3333, 0.1821], ["N", 0.8333, 0.6667, 0.1821], ["N", 0.8333, 0.1667, 0.1821], ["Ga", 0.0, 0.5, 0.2244], ["Ga", 0.1667, 0.8333, 0.2244], ["Ga", 0.0, 0.0, 0.2244], ["Ga", 0.1667, 0.3333, 0.2244], ["Ga", 0.3333, 0.6667, 0.2244], ["Ga", 0.3333, 0.1667, 0.2244], ["Ga", 0.5, 0.5, 0.2244], ["Ga", 0.6667, 0.8333, 0.2244], ["Ga", 0.5, 0.0, 0.2244], ["Ga", 0.6667, 0.3333, 0.2244], ["Ga", 0.8333, 0.6667, 0.2244], ["Ga", 0.8333, 0.1667, 0.2244], ["N", 0.1667, 0.6667, 0.2382], ["N", 0.3333, 1.0, 0.2382], ["N", 0.1667, 0.1667, 0.2382], ["N", 0.3333, 0.5, 0.2382], ["N", 0.5, 0.8333, 0.2382], ["N", 0.5, 0.3333, 0.2382], ["N", 0.6667, 0.6667, 0.2382], ["N", 0.8333, 1.0, 0.2382], ["N", 0.6667, 0.1667, 0.2382], ["N", 0.8333, 0.5, 0.2382], ["N", 0.0, 0.8333, 0.2382], ["N", 1.0, 0.3333, 0.2382], ["H", 0.3333, 1.0, 0.2602], ["H", 0.1667, 0.1667, 0.2602], ["H", 0.3333, 0.5, 0.2602], ["H", 0.5, 0.8333, 0.2602], ["H", 0.6667, 0.6667, 0.2602], ["H", 0.6667, 0.1667, 0.2602], ["H", 0.8333, 0.5, 0.2602], ["H", 0.0, 0.8333, 0.2602], ["H", 1.0, 0.3333, 0.2602], ["O", 0.1445, 0.0006, 0.6907], ["O", 0.0381, 0.6725, 0.6935], ["O", 0.0143, 0.2697, 0.839], ["O", 0.8424, 0.7813, 0.699], ["O", 0.9768, 0.3209, 0.7393], ["Ti", 0.0841, 0.9775, 0.8802], ["O", 0.3426, 0.559, 0.7774], ["Ti", 0.5915, 0.1181, 0.8853], ["O", 0.1248, 0.2951, 0.6447], ["O", 0.9995, 0.1838, 0.6894], ["O", 0.0682, 0.4499, 0.8035], ["O", 0.4501, 0.7445, 0.9135], ["Ti", 0.855, 0.1782, 0.9107], ["Ti", 0.0029, 0.5033, 0.7226], ["O", 0.4881, 0.3305, 0.9113], ["O", 0.0381, 0.3058, 0.9198], ["O", 0.1163, 0.5691, 0.7518], ["Ti", 0.4296, 0.7929, 0.7785], ["O", 0.4151, 0.1174, 0.7968], ["O", 0.5299, 0.2304, 0.8706], ["O", 0.6612, 0.6755, 0.9092], ["O", 0.4365, 0.0122, 0.912], ["Ti", 0.6455, 0.1402, 0.6687], ["O", 0.3549, 0.4678, 0.9157], ["O", 0.0307, 0.9052, 0.7461], ["O", 0.6702, 0.0179, 0.9133], ["O", 0.286, 0.9033, 0.7278], ["O", 0.3551, 0.1668, 0.9597], ["O", 0.3852, 0.7586, 0.7383], ["O", 0.1325, 0.8643, 0.864], ["Ti", 0.1292, 0.1419, 0.6692], ["Ti", 0.2935, 0.9805, 0.7747], ["Ti", 0.1582, 0.4171, 0.7635], ["O", 0.5848, 0.772, 0.7727], ["B", 0.0179, 0.8981, 0.7758], ["O", 0.0825, 0.1021, 0.8539], ["O", 0.6231, 0.5632, 0.7965], ["B", 0.3359, 0.8147, 0.7199], ["O", 0.7954, 0.733, 0.8456], ["O", 0.9262, 0.6239, 0.8054], ["Ti", 0.6716, 0.3299, 0.725], ["O", 0.1054, 0.2739, 0.7907], ["Ti", 0.5233, 0.8257, 0.67], ["O", 0.2196, 0.329, 0.9597], ["Ti", 0.7989, 0.6816, 0.8086], ["O", 0.5086, 0.1707, 0.696], ["Ti", 0.9942, 0.7923, 0.6729], ["O", 0.3136, 0.1884, 0.6471], ["O", 0.1368, 0.8071, 0.9177], ["Ti", 0.1664, 0.6898, 0.9435], ["Ti", 0.0936, 0.6916, 0.8812], ["O", 0.5105, 0.8775, 0.8141], ["Ti", 0.525, 0.5931, 0.7679], ["O", 0.3381, 0.8532, 0.9556], ["Ti", 0.0951, 0.63, 0.8088], ["O", 0.6319, 0.4769, 0.8732], ["O", 0.6455, 0.0037, 0.6906], ["Ti", 0.314, 0.0724, 0.712], ["O", 0.847, 0.71, 0.9601], ["O", 0.508, 0.4964, 0.9604], ["O", 0.1337, 0.6394, 0.8464], ["O", 0.8209, 0.2, 0.6441], ["B", 0.002, 0.1634, 0.8566], ["O", 0.8175, 0.196, 0.9586], ["O", 0.3346, 0.7878, 0.6905], ["O", 0.4741, 0.9783, 0.7661], ["Ti", 0.9747, 0.8582, 0.9414], ["Ti", 0.7714, 0.6539, 0.8809], ["O", 0.2254, 0.3487, 0.7357], ["B", 0.5494, 0.3476, 0.8844], ["O", 0.8773, 0.8393, 0.7839], ["O", 0.0126, 0.5785, 0.9632], ["O", 0.2609, 0.5898, 0.9615], ["O", 0.3309, 0.2841, 0.6979], ["O", 0.5092, 0.4725, 0.646], ["Ti", 0.2898, 0.9974, 0.9352], ["O", 0.613, 0.2856, 0.6453], ["O", 0.8193, 0.2874, 0.693], ["Ti", 0.1731, 0.6552, 0.6669], ["O", 0.9245, 0.8552, 0.901], ["Ti", 0.851, 0.8541, 0.7365], ["O", 0.1414, 0.8962, 0.965], ["O", 0.4661, 0.4861, 0.7293], ["O", 0.9106, 0.6082, 0.8848], ["O", 0.6378, 0.8326, 0.6431], ["Ti", 0.8375, 0.165, 0.7224], ["B", 0.0614, 0.3252, 0.8125], ["Ti", 0.5836, 0.1569, 0.7785], ["O", 0.1257, 0.9368, 0.7934], ["O", 0.6967, 0.671, 0.7418], ["O", 0.9066, 0.1184, 0.8787], ["O", 0.037, 0.4965, 0.6429], ["B", 0.3406, 0.3722, 0.721], ["O", 0.1532, 0.5876, 0.9104], ["B", 0.5906, 0.0053, 0.8255], ["O", 0.8367, 0.484, 0.7333], ["Ti", 0.1947, 0.4519, 0.9307], ["O", 0.1436, 0.7959, 0.6467], ["O", 0.8653, 0.6915, 0.6469], ["Ti", 0.49, 0.3277, 0.6662], ["Ti", 0.5246, 0.6486, 0.9312], ["O", 0.1098, 0.4843, 0.6909], ["O", 0.0169, 0.9977, 0.6457], ["O", 0.3045, 0.1197, 0.7469], ["Ti", 0.5131, 0.9025, 0.9342], ["O", 0.9647, 0.995, 0.9596], ["O", 0.3379, 0.6892, 0.6452], ["Ti", 0.3839, 0.3365, 0.9404], ["O", 0.5877, 0.3138, 0.7576], ["O", 0.6681, 0.1247, 0.8086], ["B", 0.6898, 0.1927, 0.9603], ["O", 0.7703, 0.264, 0.8957], ["O", 0.5933, 0.0226, 0.8549], ["Ti", 0.9911, 0.3226, 0.6667], ["O", 0.5914, 0.8008, 0.9592], ["O", 0.7006, 0.1809, 0.7423], ["O", 0.5184, 0.9981, 0.6453], ["O", 0.5485, 0.6982, 0.6914], ["O", 0.6291, 0.4448, 0.6952], ["O", 0.8313, 0.0041, 0.7351], ["O", 0.6781, 0.3076, 0.9625], ["Ti", 0.6414, 0.6159, 0.7044], ["O", 0.1994, 0.0644, 0.9123], ["O", 0.2473, 0.7791, 0.7907], ["O", 0.5729, 0.0585, 0.9641]]}, "structure_after_r2scan": {"lattice_angstrom": [[9.567, 5.524, 0.0], [-9.567, 5.524, 0.0], [0.0, 0.0, 46.297]], "sites_fractional": [["Ga", 0.0027, 0.4991, 0.6049], ["Ga", 0.1647, 0.8293, 0.6067], ["Ga", 0.0002, 0.9983, 0.605], ["Ga", 0.1645, 0.3305, 0.6051], ["Ga", 0.3347, 0.6681, 0.606], ["Ga", 0.331, 0.1669, 0.6064], ["Ga", 0.5016, 0.4985, 0.6064], ["Ga", 0.6652, 0.8328, 0.6048], ["Ga", 0.4998, 0.997, 0.6055], ["Ga", 0.6625, 0.3281, 0.6055], ["Ga", 0.8358, 0.6677, 0.6076], ["Ga", 0.8314, 0.1675, 0.6046], ["N", 0.1681, 0.6668, 0.5914], ["N", 0.3317, 0.9988, 0.5936], ["N", 0.1658, 0.1654, 0.5914], ["N", 0.3339, 0.4991, 0.5934], ["N", 0.4988, 0.8321, 0.5909], ["N", 0.4981, 0.3314, 0.5915], ["N", 0.6685, 0.6657, 0.5929], ["N", 0.8339, 0.0004, 0.5925], ["N", 0.6641, 0.1641, 0.5911], ["N", 0.8321, 0.4978, 0.5936], ["N", 0.0006, 0.832, 0.592], ["N", 0.9996, 0.3317, 0.5909], ["Ga", 0.1673, 0.6672, 0.5499], ["Ga", 0.333, 0.9999, 0.5507], ["Ga", 0.1668, 0.1666, 0.5497], ["Ga", 0.3337, 0.5001, 0.5505], ["Ga", 0.4996, 0.8333, 0.5495], ["Ga", 0.4995, 0.333, 0.5499], ["Ga", 0.6672, 0.6662, 0.5504], ["Ga", 0.8336, 0.0003, 0.55], ["Ga", 0.6661, 0.1663, 0.5495], ["Ga", 0.833, 0.4999, 0.5506], ["Ga", 0.0003, 0.8329, 0.5501], ["Ga", 0.0001, 0.3332, 0.5494], ["N", 0.0, 0.5, 0.5361], ["N", 0.1667, 0.8333, 0.5361], ["N", 0.0, 0.0, 0.5361], ["N", 0.1667, 0.3333, 0.5361], ["N", 0.3333, 0.6667, 0.5361], ["N", 0.3333, 0.1667, 0.5361], ["N", 0.5, 0.5, 0.5361], ["N", 0.6667, 0.8333, 0.5361], ["N", 0.5, 0.0, 0.5361], ["N", 0.6667, 0.3333, 0.5361], ["N", 0.8333, 0.6667, 0.5361], ["N", 0.8333, 0.1667, 0.5361], ["Ga", 0.0, 0.5, 0.4938], ["Ga", 0.1667, 0.8333, 0.4938], ["Ga", 0.0, 0.0, 0.4938], ["Ga", 0.1667, 0.3333, 0.4938], ["Ga", 0.3333, 0.6667, 0.4938], ["Ga", 0.3333, 0.1667, 0.4938], ["Ga", 0.5, 0.5, 0.4938], ["Ga", 0.6667, 0.8333, 0.4938], ["Ga", 0.5, 0.0, 0.4938], ["Ga", 0.6667, 0.3333, 0.4938], ["Ga", 0.8333, 0.6667, 0.4938], ["Ga", 0.8333, 0.1667, 0.4938], ["N", 0.1667, 0.6667, 0.48], ["N", 0.3333, 1.0, 0.48], ["N", 0.1667, 0.1667, 0.48], ["N", 0.3333, 0.5, 0.48], ["N", 0.5, 0.8333, 0.48], ["N", 0.5, 0.3333, 0.48], ["N", 0.6667, 0.6667, 0.48], ["N", 0.8333, 1.0, 0.48], ["N", 0.6667, 0.1667, 0.48], ["N", 0.8333, 0.5, 0.48], ["N", 0.0, 0.8333, 0.48], ["N", 1.0, 0.3333, 0.48], ["Ga", 0.1667, 0.6667, 0.4377], ["Ga", 0.3333, 1.0, 0.4377], ["Ga", 0.1667, 0.1667, 0.4377], ["Ga", 0.3333, 0.5, 0.4377], ["Ga", 0.5, 0.8333, 0.4377], ["Ga", 0.5, 0.3333, 0.4377], ["Ga", 0.6667, 0.6667, 0.4377], ["Ga", 0.8333, 1.0, 0.4377], ["Ga", 0.6667, 0.1667, 0.4377], ["Ga", 0.8333, 0.5, 0.4377], ["Ga", 0.0, 0.8333, 0.4377], ["Ga", 1.0, 0.3333, 0.4377], ["N", 0.0, 0.5, 0.4239], ["N", 0.1667, 0.8333, 0.4239], ["N", 0.0, 0.0, 0.4239], ["N", 0.1667, 0.3333, 0.4239], ["N", 0.3333, 0.6667, 0.4239], ["N", 0.3333, 0.1667, 0.4239], ["N", 0.5, 0.5, 0.4239], ["N", 0.6667, 0.8333, 0.4239], ["N", 0.5, 0.0, 0.4239], ["N", 0.6667, 0.3333, 0.4239], ["N", 0.8333, 0.6667, 0.4239], ["N", 0.8333, 0.1667, 0.4239], ["Ga", 0.0, 0.5, 0.3816], ["Ga", 0.1667, 0.8333, 0.3816], ["Ga", 0.0, 0.0, 0.3816], ["Ga", 0.1667, 0.3333, 0.3816], ["Ga", 0.3333, 0.6667, 0.3816], ["Ga", 0.3333, 0.1667, 0.3816], ["Ga", 0.5, 0.5, 0.3816], ["Ga", 0.6667, 0.8333, 0.3816], ["Ga", 0.5, 0.0, 0.3816], ["Ga", 0.6667, 0.3333, 0.3816], ["Ga", 0.8333, 0.6667, 0.3816], ["Ga", 0.8333, 0.1667, 0.3816], ["N", 0.1667, 0.6667, 0.3678], ["N", 0.3333, 1.0, 0.3678], ["N", 0.1667, 0.1667, 0.3678], ["N", 0.3333, 0.5, 0.3678], ["N", 0.5, 0.8333, 0.3678], ["N", 0.5, 0.3333, 0.3678], ["N", 0.6667, 0.6667, 0.3678], ["N", 0.8333, 1.0, 0.3678], ["N", 0.6667, 0.1667, 0.3678], ["N", 0.8333, 0.5, 0.3678], ["N", 0.0, 0.8333, 0.3678], ["N", 1.0, 0.3333, 0.3678], ["H", 0.3333, 1.0, 0.3458], ["H", 0.1667, 0.1667, 0.3458], ["H", 0.3333, 0.5, 0.3458], ["H", 0.5, 0.8333, 0.3458], ["H", 0.6667, 0.6667, 0.3458], ["H", 0.6667, 0.1667, 0.3458], ["H", 0.8333, 0.5, 0.3458], ["H", 0.0, 0.8333, 0.3458], ["H", 1.0, 0.3333, 0.3458], ["Ga", 0.0003, 0.5067, 0.9996], ["Ga", 0.1651, 0.84, 0.0023], ["Ga", 0.9968, 0.9994, 0.9992], ["Ga", 0.1766, 0.3345, 0.9988], ["Ga", 0.3282, 0.6625, 0.0002], ["Ga", 0.3338, 0.1643, 0.0], ["Ga", 0.5035, 0.5023, 0.0013], ["Ga", 0.6602, 0.831, 0.9981], ["Ga", 0.5044, 0.0034, 0.0019], ["Ga", 0.6678, 0.3342, 0.0013], ["Ga", 0.835, 0.6697, 0.9994], ["Ga", 0.8385, 0.1713, 0.0001], ["N", 0.168, 0.6726, 0.0145], ["N", 0.3373, 0.0026, 0.0144], ["N", 0.1661, 0.1638, 0.0133], ["N", 0.3371, 0.5014, 0.0145], ["N", 0.4958, 0.8312, 0.0135], ["N", 0.4995, 0.3329, 0.0138], ["N", 0.6683, 0.6703, 0.0134], ["N", 0.8287, 0.9992, 0.0124], ["N", 0.6729, 0.1702, 0.0161], ["N", 0.8324, 0.5028, 0.0139], ["N", 0.9971, 0.8356, 0.0152], ["N", 0.0084, 0.3393, 0.0118], ["Ga", 0.1672, 0.6676, 0.0562], ["Ga", 0.3341, 0.0005, 0.0564], ["Ga", 0.1663, 0.166, 0.0557], ["Ga", 0.3337, 0.5001, 0.0562], ["Ga", 0.4994, 0.8327, 0.0558], ["Ga", 0.4999, 0.3331, 0.0561], ["Ga", 0.6675, 0.6678, 0.0557], ["Ga", 0.8322, 0.9995, 0.0553], ["Ga", 0.6678, 0.1674, 0.057], ["Ga", 0.8334, 0.5008, 0.0559], ["Ga", 0.999, 0.8335, 0.0565], ["Ga", 0.0016, 0.3345, 0.0552], ["N", 0.0, 0.5, 0.0699], ["N", 0.1667, 0.8333, 0.0699], ["N", 0.0, 0.0, 0.0699], ["N", 0.1667, 0.3333, 0.0699], ["N", 0.3333, 0.6667, 0.0699], ["N", 0.3333, 0.1667, 0.0699], ["N", 0.5, 0.5, 0.0699], ["N", 0.6667, 0.8333, 0.0699], ["N", 0.5, 0.0, 0.0699], ["N", 0.6667, 0.3333, 0.0699], ["N", 0.8333, 0.6667, 0.0699], ["N", 0.8333, 0.1667, 0.0699], ["Ga", 0.0, 0.5, 0.1122], ["Ga", 0.1667, 0.8333, 0.1122], ["Ga", 0.0, 0.0, 0.1122], ["Ga", 0.1667, 0.3333, 0.1122], ["Ga", 0.3333, 0.6667, 0.1122], ["Ga", 0.3333, 0.1667, 0.1122], ["Ga", 0.5, 0.5, 0.1122], ["Ga", 0.6667, 0.8333, 0.1122], ["Ga", 0.5, 0.0, 0.1122], ["Ga", 0.6667, 0.3333, 0.1122], ["Ga", 0.8333, 0.6667, 0.1122], ["Ga", 0.8333, 0.1667, 0.1122], ["N", 0.1667, 0.6667, 0.126], ["N", 0.3333, 1.0, 0.126], ["N", 0.1667, 0.1667, 0.126], ["N", 0.3333, 0.5, 0.126], ["N", 0.5, 0.8333, 0.126], ["N", 0.5, 0.3333, 0.126], ["N", 0.6667, 0.6667, 0.126], ["N", 0.8333, 1.0, 0.126], ["N", 0.6667, 0.1667, 0.126], ["N", 0.8333, 0.5, 0.126], ["N", 0.0, 0.8333, 0.126], ["N", 1.0, 0.3333, 0.126], ["Ga", 0.1667, 0.6667, 0.1683], ["Ga", 0.3333, 1.0, 0.1683], ["Ga", 0.1667, 0.1667, 0.1683], ["Ga", 0.3333, 0.5, 0.1683], ["Ga", 0.5, 0.8333, 0.1683], ["Ga", 0.5, 0.3333, 0.1683], ["Ga", 0.6667, 0.6667, 0.1683], ["Ga", 0.8333, 1.0, 0.1683], ["Ga", 0.6667, 0.1667, 0.1683], ["Ga", 0.8333, 0.5, 0.1683], ["Ga", 0.0, 0.8333, 0.1683], ["Ga", 1.0, 0.3333, 0.1683], ["N", 0.0, 0.5, 0.1821], ["N", 0.1667, 0.8333, 0.1821], ["N", 0.0, 0.0, 0.1821], ["N", 0.1667, 0.3333, 0.1821], ["N", 0.3333, 0.6667, 0.1821], ["N", 0.3333, 0.1667, 0.1821], ["N", 0.5, 0.5, 0.1821], ["N", 0.6667, 0.8333, 0.1821], ["N", 0.5, 0.0, 0.1821], ["N", 0.6667, 0.3333, 0.1821], ["N", 0.8333, 0.6667, 0.1821], ["N", 0.8333, 0.1667, 0.1821], ["Ga", 0.0, 0.5, 0.2244], ["Ga", 0.1667, 0.8333, 0.2244], ["Ga", 0.0, 0.0, 0.2244], ["Ga", 0.1667, 0.3333, 0.2244], ["Ga", 0.3333, 0.6667, 0.2244], ["Ga", 0.3333, 0.1667, 0.2244], ["Ga", 0.5, 0.5, 0.2244], ["Ga", 0.6667, 0.8333, 0.2244], ["Ga", 0.5, 0.0, 0.2244], ["Ga", 0.6667, 0.3333, 0.2244], ["Ga", 0.8333, 0.6667, 0.2244], ["Ga", 0.8333, 0.1667, 0.2244], ["N", 0.1667, 0.6667, 0.2382], ["N", 0.3333, 1.0, 0.2382], ["N", 0.1667, 0.1667, 0.2382], ["N", 0.3333, 0.5, 0.2382], ["N", 0.5, 0.8333, 0.2382], ["N", 0.5, 0.3333, 0.2382], ["N", 0.6667, 0.6667, 0.2382], ["N", 0.8333, 1.0, 0.2382], ["N", 0.6667, 0.1667, 0.2382], ["N", 0.8333, 0.5, 0.2382], ["N", 0.0, 0.8333, 0.2382], ["N", 1.0, 0.3333, 0.2382], ["H", 0.3333, 1.0, 0.2602], ["H", 0.1667, 0.1667, 0.2602], ["H", 0.3333, 0.5, 0.2602], ["H", 0.5, 0.8333, 0.2602], ["H", 0.6667, 0.6667, 0.2602], ["H", 0.6667, 0.1667, 0.2602], ["H", 0.8333, 0.5, 0.2602], ["H", 0.0, 0.8333, 0.2602], ["H", 1.0, 0.3333, 0.2602], ["O", 0.1488, 0.9989, 0.6891], ["O", 0.046, 0.6781, 0.6926], ["O", 0.9945, 0.2325, 0.8395], ["O", 0.8415, 0.7703, 0.7004], ["O", 0.9661, 0.2922, 0.7386], ["Ti", 0.0924, 0.9596, 0.8794], ["O", 0.3312, 0.4603, 0.7794], ["Ti", 0.6111, 0.1223, 0.8859], ["O", 0.1307, 0.2969, 0.6445], ["O", 0.9971, 0.1742, 0.6874], ["O", 0.0678, 0.4146, 0.8045], ["O", 0.458, 0.7407, 0.9136], ["Ti", 0.8665, 0.1778, 0.9137], ["Ti", 0.0126, 0.4715, 0.7256], ["O", 0.4974, 0.3313, 0.9122], ["O", 0.0435, 0.3116, 0.9242], ["O", 0.1359, 0.5363, 0.7532], ["Ti", 0.4375, 0.8119, 0.7813], ["O", 0.4215, 0.1568, 0.7952], ["O", 0.5396, 0.2277, 0.8724], ["O", 0.671, 0.6732, 0.9091], ["O", 0.4471, 0.0093, 0.9117], ["Ti", 0.6486, 0.1425, 0.6678], ["O", 0.3631, 0.4666, 0.9164], ["O", 0.0384, 0.9146, 0.7452], ["O", 0.6803, 0.0174, 0.9142], ["O", 0.2962, 0.914, 0.7275], ["O", 0.3525, 0.1588, 0.9596], ["O", 0.4001, 0.7758, 0.741], ["O", 0.1366, 0.8445, 0.8619], ["Ti", 0.1314, 0.1402, 0.6682], ["Ti", 0.3073, 0.02, 0.7719], ["Ti", 0.1549, 0.3718, 0.7647], ["O", 0.5385, 0.7195, 0.781], ["B", 0.0266, 0.8845, 0.7743], ["O", 0.0721, 0.0725, 0.8533], ["O", 0.6392, 0.5434, 0.7964], ["B", 0.3461, 0.8219, 0.7212], ["O", 0.8122, 0.7239, 0.8453], ["O", 0.9377, 0.6013, 0.8068], ["Ti", 0.6875, 0.3382, 0.723], ["O", 0.0654, 0.2172, 0.79], ["Ti", 0.5232, 0.8237, 0.6697], ["O", 0.2312, 0.3315, 0.9608], ["Ti", 0.8129, 0.6614, 0.8088], ["O", 0.5134, 0.1699, 0.694], ["Ti", 0.9972, 0.7899, 0.6729], ["O", 0.32, 0.1876, 0.6461], ["O", 0.1505, 0.8065, 0.9159], ["Ti", 0.1702, 0.6929, 0.9446], ["Ti", 0.0979, 0.6775, 0.8815], ["O", 0.548, 0.9165, 0.8122], ["Ti", 0.5179, 0.5584, 0.7704], ["O", 0.3465, 0.8517, 0.9552], ["Ti", 0.1006, 0.594, 0.8118], ["O", 0.6377, 0.4727, 0.8731], ["O", 0.6499, 0.0066, 0.6909], ["Ti", 0.3216, 0.0745, 0.7089], ["O", 0.846, 0.7031, 0.9603], ["O", 0.5163, 0.4959, 0.9608], ["O", 0.1314, 0.6013, 0.8496], ["O", 0.824, 0.2005, 0.6437], ["B", 0.9974, 0.1387, 0.8584], ["O", 0.8198, 0.1937, 0.9596], ["O", 0.3373, 0.7835, 0.6923], ["O", 0.4667, 0.997, 0.7686], ["Ti", 0.9764, 0.8489, 0.9416], ["Ti", 0.7816, 0.6476, 0.8808], ["O", 0.2138, 0.3209, 0.7319], ["B", 0.5577, 0.3458, 0.8855], ["O", 0.8855, 0.813, 0.7825], ["O", 0.0146, 0.5704, 0.9627], ["O", 0.2662, 0.5915, 0.9624], ["O", 0.3364, 0.2807, 0.6952], ["O", 0.5137, 0.4753, 0.6457], ["Ti", 0.2996, 0.9944, 0.9335], ["O", 0.6191, 0.2878, 0.6446], ["O", 0.8159, 0.2826, 0.693], ["Ti", 0.1741, 0.6558, 0.6679], ["O", 0.9338, 0.8454, 0.9012], ["Ti", 0.8518, 0.8449, 0.7372], ["O", 0.1412, 0.8735, 0.9634], ["O", 0.4593, 0.4757, 0.7285], ["O", 0.915, 0.5967, 0.8868], ["O", 0.643, 0.8346, 0.6434], ["Ti", 0.8116, 0.1384, 0.7217], ["B", 0.0392, 0.2803, 0.8124], ["Ti", 0.5875, 0.181, 0.779], ["O", 0.1365, 0.917, 0.7913], ["O", 0.6854, 0.671, 0.7429], ["O", 0.9259, 0.1127, 0.8839], ["O", 0.0406, 0.4962, 0.6434], ["B", 0.3375, 0.3599, 0.7194], ["O", 0.1639, 0.5892, 0.9114], ["B", 0.6224, 0.0423, 0.8246], ["O", 0.8547, 0.4814, 0.7332], ["Ti", 0.205, 0.4587, 0.9315], ["O", 0.1489, 0.7961, 0.6464], ["O", 0.8678, 0.6896, 0.6467], ["Ti", 0.495, 0.3295, 0.6652], ["Ti", 0.5346, 0.6454, 0.931], ["O", 0.111, 0.4772, 0.6912], ["O", 0.0202, 0.9974, 0.6448], ["O", 0.3156, 0.1405, 0.7431], ["Ti", 0.5212, 0.8985, 0.9342], ["O", 0.9768, 0.9918, 0.9594], ["O", 0.3425, 0.692, 0.6456], ["Ti", 0.3895, 0.3351, 0.9409], ["O", 0.6005, 0.3306, 0.7552], ["O", 0.6849, 0.1668, 0.809], ["B", 0.691, 0.189, 0.9606], ["O", 0.7851, 0.2655, 0.8976], ["O", 0.6332, 0.0472, 0.8542], ["Ti", 0.9936, 0.3186, 0.6666], ["O", 0.5988, 0.7987, 0.9593], ["O", 0.693, 0.1739, 0.7423], ["O", 0.5206, 0.9969, 0.6452], ["O", 0.5486, 0.6982, 0.6912], ["O", 0.6342, 0.4453, 0.695], ["O", 0.8153, 0.9858, 0.7355], ["O", 0.6774, 0.3027, 0.9626], ["Ti", 0.6355, 0.612, 0.7054], ["O", 0.2134, 0.061, 0.9098], ["O", 0.2628, 0.7346, 0.7963], ["O", 0.5762, 0.0545, 0.9643]]}, "definitions": "The barrier for holes is the channel's valence edge less the insulator's, and that for electrons is the insulator's conduction edge less the channel's. By our own rule, the glass's valence edge passes over one filled level for every 20 anions, which in oxides usually puts it 0.2 to 0.7 eV under the highest, and with nitrogen can put it further. Its conduction edge passes over up to as many empty levels that are spread over fewer than ten atoms.", "run_times": ["r²SCAN and HSE06 on the channel's crystal (4 atoms): 11 s on 16 vCPUs (Intel Xeon).", "melt, quench and vibrations of the glass with PET-MAD, 6 runs (116 atoms): 1,890 to 2,376 s each on 4 vCPUs (AMD EPYC).", "r²SCAN relaxation of the glass in the DFT code, 6 runs (116 atoms): 326 to 930 s each on 16 vCPUs (AMD EPYC, Intel Xeon).", "levels of the glass in the DFT code, once with HSE06 and twice with dielectric-dependent PBE0, 6 runs (116 atoms): 415 to 1,456 s each on 16 vCPUs (AMD EPYC, Intel Xeon).", "melt and quench of the insulator on the channel with PET-MAD, 10 runs (293 atoms): 709 to 2,145 s each on 16 vCPUs (AMD EPYC, Intel Xeon).", "r²SCAN relaxation of the stack in the DFT code, 10 runs (383 atoms): 518 to 871 s each on 16 vCPUs (AMD EPYC, Intel Xeon)."]}